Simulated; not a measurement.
{"formula": "Ba6IrO2", "space_group": "C2/m", "property": "orbital make-up of the electronic states", "method": {"name": "r²SCAN+rVV10, with Löwdin's projections of the states", "program": "our DFT code", "known_error": "In our tests on 61 crystals, our DFT code and VASP agreed within 0.05 eV on a centre and 1 point on a share nine times in ten, but another choice of orbitals often changes a share by 10 to 60% of itself, and typically moves a centre by 0.1 eV, or by 0.3 for an early metal's d and 0.7 for a metal's p."}, "notes": ["Our DFT code projects the states on free atoms' orbitals, made orthogonal by Löwdin's method, and our own script averages over energy, so counts and shares are approximate.", "A shell's centre is the mean energy of the middle 80% of its filled states, over all its element's atoms, and its marks are the means around their 10% and 90% points. Its count includes its share of the bonds, so a formally empty shell has one too.", "What a shell has below the lowest energy that is counted, as in the 2s bands of N, O and F, is left out, so its count can be short.", "Energies are from the Fermi level, and states are counted down to −12 eV, or −17 for Ba 5p. A shell may have gaps between its marks, so its centre is a mean and needn't be a level. Weight in a distant band can pull a mark far out, and the centre too.", "Densities of states are of both spins, and are converged to about 5%, except beside narrow peaks and in dips. Those at the Fermi level are averaged over about 0.1 eV, so beside a steep edge they take in its tail.", "The rest of the states lies in shells that aren't named, such as most elements' outer s, or in no orbital, as between the atoms. Most metals' empty p shells aren't projected on, so their neighbours' counts and shares take in part of that weight.", "The empty d shell of Ba is projected on for the shares, and not for the counts.", "The d shell of Ba is wide enough to take in part of the neighbours' states, so its weight at the Fermi level can be too high.", "These states are calculated without spin–orbit coupling, which would split Ba 5p and Ir 5d."], "caution": "The crystal's structure or ground state is in some doubt; see the notes after the results.", "structure": {"cell": {"a": 14.558, "b": 4.392, "c": 12.054, "beta": 95.64}, "sites": [["Ba", "4i", 0.1078, 0, 0.2412], ["Ba", "4i", 0.1766, 0, 0.5875], ["Ba", "4i", 0.3773, 0, 0.0698], ["Ir", "2a", 0, 0, 0], ["O", "4i", 0.2313, 0, 0.396]], "relaxed_in": "r²SCAN+rVV10", "starting_structure": "a calculated one from the Alexandria database"}, "values": {"filled_shells": {"Ba 5p": {"electrons_per_atom": 5.9, "centre_eV": -13.84, "lower_mark_eV": -14.2, "upper_mark_eV": -13.2}, "Ir 5d": {"electrons_per_atom": 8.9, "centre_eV": -1.67, "lower_mark_eV": -2.1, "upper_mark_eV": -1.3}, "O 2p": {"electrons_per_atom": 5.3, "centre_eV": -3.42, "lower_mark_eV": -3.7, "upper_mark_eV": -3.1}}, "states_at_the_fermi_level_per_eV_per_atom": 0.44, "mean_states_per_eV_per_atom_in_ranges_from_the_fermi_level": {"−1.5 to 0 eV": 0.58, "−0.3 to 0 eV": 0.45, "0 to 0.3 eV": 0.45, "0 to 1.5 eV": 0.78}, "shares_at_the_fermi_level_percent": {"Ba 5d": 69, "Ir 5d": 2, "O 2p": 2, "the rest": 27}, "states_at_the_fermi_level_per_eV_per_atom_of_its_element": {"Ba 5d": 0.46, "Ir 5d": 0.079, "O 2p": 0.034}}, "ground_state": {"method": "r²SCAN+rVV10", "program": "our DFT code", "energy_above_hull_meV_per_atom": null, "magnetic_order": "antiferromagnetic"}, "notes_on_the_results": {"notes": ["Within 1.5 eV of the Fermi level the density of states, per eV and atom and averaged over about 0.1 eV, is highest (1.32) at −1.40 eV. It stays above half of that from −2.18 to −1.23 eV, which reaches beyond those 1.5 eV. Within 1.5 eV of the Fermi level it is lowest (0.30) at −1.05 eV.", "The remaining notes are on the crystal's structure and ground state.", "The spin density's absolute value adds up to 2.17 μB per formula unit, and the moments within atomic spheres, without their signs, to 0.07. Before it's relaxed, this state lies 13.5 meV per atom below the one without spin. Another pattern of the spins is too close in energy to rank, so the pattern is in doubt, and with it the bands near the Fermi level. DFT often gives a metal weak moments that the real one lacks, so this one's may not be real.", "The lowest ferrimagnetic state lies 3.7 meV per atom above this one, with the full k-points and before either is relaxed.", "A further run with spin–orbit coupling ended with markedly other moments than the ground state's, which may or may not be the coupling's doing.", "The energy above the hull has no value, since the competing phases weren't searched for spins that no one atom holds, which could lower them too. The crystal's state without spin lies at least 110 meV per atom above the hull, by our list of measured and predicted phases in the same method, and perhaps much more. Another structure of this formula, one from Alexandria in space group C2/c, lies 27 meV per atom below the crystal's state without spin."]}, "run_times": {"this_property": ["Our DFT code, r²SCAN+rVV10 single point with density of states, 2 runs (18 atoms, 243 k-points, 768-point k-mesh for the density of states, spin-polarised): 9.7 to 18 min each on 16 vCPUs (Intel Xeon).", "Our DFT code, r²SCAN+rVV10 single point with density of states, 2 runs (18 atoms, 243 k-points, 768-point k-mesh for the density of states, spin-polarised): 12 to 15 min each on 32 vCPUs (Intel Xeon).", "Together these used 22 vCPU-hours.", "Of these, the runs added for the analysis of the shells (methods run: r²SCAN+rVV10) used 11 vCPU-hours.", "Of these, the runs added for the analysis of the Fermi level (methods run: r²SCAN+rVV10) used 11 vCPU-hours.", "A calculation may also rest on runs that weren't added for it."]}}